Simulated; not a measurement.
{"formula": "Pb2YSbO6", "space_group": "Fm-3m", "property": "band gap", "method": {"name": "HSE06, without phonons or spin–orbit coupling, but for the values that name the coupling", "program": "dft", "known_error": "In our tests on 56 compounds of Tl, Pb or Bi, HSE06 without spin–orbit coupling missed the measured gap by 0.5 eV on average, and was usually too wide."}, "notes": ["The change that spin–orbit coupling makes to the gap is from HSE06 made self-consistent with it.", "In our tests on 16 gaps under 4 eV, HSE06 with the coupling was 0.2 eV narrower than measured on average, and it can be 1 eV narrower in an ionic crystal."], "structure": {"cell": {"a": 8.333}, "sites": [["Pb", "8c", 0.25, 0.25, 0.25], ["Y", "4a", 0, 0, 0], ["Sb", "4b", 0.5, 0.5, 0.5], ["O", "24e", 0.2637, 0, 0]], "relaxed_in": "r²SCAN", "starting_structure": "a calculated one from the Materials Cloud three-dimensional crystals database, as copied in the data set Massive Atomic Diversity"}, "values": {"band_gap_eV": 3.61, "gap_type": "direct", "valence_top_at": "X", "conduction_bottom_at": "X", "least_direct_gap_eV": 3.61, "band_gap_with_spin_orbit_eV": 3.23, "least_direct_gap_with_spin_orbit_eV": 3.23}, "ground_state": {"method": "r²SCAN", "program": "dft", "energy_above_hull_meV_per_atom": 66, "band_gap_eV": 2.92, "band_gap_with_spin_orbit_eV": 2.55, "magnetic_order": "none"}, "notes_on_the_results": {"notes": ["The remaining notes are on the crystal's structure and ground state.", "Another structure of this formula, a measured one (COD 4338415) in space group C2/c, lies 54 meV per atom below the crystal."]}, "run_times": {"this_property": ["HSE06 single point (10 atoms, 4×4×4 k-mesh): 6 s on 16 vCPUs (AMD EPYC).", "HSE06 single point with band energies (10 atoms, 3×3×3 k-mesh, bands at 1 k-point): 5 s on 16 vCPUs (AMD EPYC).", "HSE06+SOC single point with band energies (10 atoms, 3×3×3 k-mesh, bands at 1 k-point): 38 s on 16 vCPUs (AMD EPYC).", "Together these used 13 vCPU-minutes."]}}